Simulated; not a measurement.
{"formula": "TiCrAl6", "space_group": "P4/mmm", "property": "electric field gradients and quadrupole couplings", "method": {"name": "r²SCAN", "program": "dft", "known_error": "In our tests on 74 crystals, none a known magnet or with a U, 83 quadrupole couplings lay typically 10% from the measured ones, but small ones can be far off, and in four salts with nearly degenerate d orbitals Fe's Mössbauer splittings were mostly 1.6 to 3 times too large."}, "notes": ["The gradients are for atoms at rest. Vzz is the tensor's principal value of largest size. A coupling is the size of eQVzz/h, for the isotope's tabulated quadrupole moment Q (Stone, IAEA, INDC(NDS)-0833, 2021). A site's number counts its element's sites in the structure's order.", "The gradients are those of the magnetic state, whose order, uneven filling of the orbitals or slight distortion can give a site a gradient or an asymmetry that the structure's symmetry forbids. Where it makes a site's atoms differ, the largest is given. An NQR line leaves out the hyperfine field of that order, which would split it.", "The remaining notes are on the crystal's structure and ground state.", "r²SCAN puts the magnetic metals Cr, Fe and Co too low in energy beside many of their compounds, so one that has been made can seem unstable, most of all where that element is among its competing phases.", "r²SCAN can give a metal moments that are too large, or that the real one lacks, and can choose the wrong order."], "caution": "Some of these results are doubtful; see the notes after them.", "structure": {"cell": {"a": 3.925, "c": 7.901}, "sites": [["Ti", "1a", 0, 0, 0], ["Cr", "1b", 0, 0, 0.5], ["Al", "1c", 0.5, 0.5, 0], ["Al", "1d", 0.5, 0.5, 0.5], ["Al", "4i", 0, 0.5, 0.2561]], "relaxed_in": "r²SCAN", "starting_structure": "a calculated one from the Alexandria database"}, "values": {"sites": {"Ti": {"Vzz_1e21_V_per_m2": -0.69, "asymmetry": 0.0, "isotope": "49Ti", "quadrupole_coupling_size_MHz": 4.15, "highest_NQR_line_MHz": 0.889}, "Cr": {"Vzz_1e21_V_per_m2": 0.49, "asymmetry": 0.0, "isotope": "53Cr", "quadrupole_coupling_size_MHz": 1.78, "highest_NQR_line_MHz": 0.889}, "Al1": {"Vzz_1e21_V_per_m2": 2.25, "asymmetry": 0.0, "Vzz_axis": "along c", "isotope": "27Al", "quadrupole_coupling_size_MHz": 7.98, "highest_NQR_line_MHz": 2.39}, "Al2": {"Vzz_1e21_V_per_m2": 0.64, "asymmetry": 0.0, "Vzz_axis": "along c", "isotope": "27Al", "quadrupole_coupling_size_MHz": 2.27, "highest_NQR_line_MHz": 0.681}, "Al3": {"Vzz_1e21_V_per_m2": 1.41, "asymmetry": 0.06, "Vzz_axis": "at right angles to c", "isotope": "27Al", "quadrupole_coupling_size_MHz": 5.0, "highest_NQR_line_MHz": 1.5}}}, "ground_state": {"method": "r²SCAN", "program": "dft", "energy_above_hull_meV_per_atom": 39, "magnetic_order": "ferromagnetic"}, "notes_on_the_results": {"notes": ["By Löwdin's projections, Al1's p orbital along the axis of Vzz holds 0.64 electrons, and the two across it 0.80 each on average; Al2's p orbital along the axis of Vzz holds 0.71 electrons, and the two across it 0.79 each on average; Al3's p orbital along the axis of Vzz holds 0.67 electrons, and the two across it 0.80 each on average. These counts move charge from anions to cations, so they compare only between sites with like neighbours, and to about 0.03 electron. In our tests an imbalance of under 0.2 electron followed the gradient poorly.", "At Ti and Cr, a coarser mesh of k-points may change the gradient by up to a quarter, or by 0.04 × 10²¹ V/m² where it is small.", "The remaining notes are on the crystal's structure and ground state.", "Another structure of this formula, one built by analogy with a form of TiMoAl₆, in space group P4/mmm too but with its atoms arranged differently, lies 29 meV per atom below the crystal."]}, "run_times": {"this_property": ["r²SCAN single point with electric field gradients, 2 runs (8 atoms, spin-polarised): 23 s (1,536 k-points) and 24 s (3,150 k-points) on 16 vCPUs.", "r²SCAN single point (8 atoms, 784 k-points, spin-polarised): 65 s on 4 vCPUs (Intel Xeon).", "Together these used 17 vCPU-minutes."]}}